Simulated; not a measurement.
{"formula": "TiCoAs", "space_group": "Pnma", "property": "Seebeck coefficient against doping and temperature", "of": {"carriers": "holes"}, "method": {"name": "Boltzmann equation at a constant relaxation time, on r²SCAN's bands with spin–orbit coupling", "program": "The DFT code and BoltzTraP2 26.3.1", "known_error": "In our tests on six undoped semimetals at 300 K, it had the wrong sign in four, and missed the measured coefficients by 9 to 177 μV/K. In later tests with the DFT code on ScAs and WSi₂, whose bands overlap by over 1 eV, it had the right signs, and missed their small coefficients by up to 7 μV/K. Our only test on a doped crystal whose bands overlap by over 0.1 eV in r²SCAN was Cu₃SbSe₄, which is really a semiconductor, and there it missed measured coefficients by up to 340 μV/K."}, "notes": ["BoltzTraP2 interpolated the bands from 548 k-points that symmetry leaves distinct, and misses further points near the edges by about 3 meV.", "Each mass is that of one parabolic band with as many holes and the same conductivity or Seebeck coefficient. Those are of the holes alone, and count the undoped crystal's own among them.", "The values without an axis are for grains of all orientations side by side.", "While one sign of carrier conducts, the coefficient depends on how the relaxation time changes with energy, and not on its length. The second set of values has scattering in proportion to the density of states, which in doped crystals missed measurements by more, nearly always falling short, and sometimes had the wrong sign. Among undoped semimetals it had the measured sign in CoSi, NbP, NbAs, TaAs and ScAs, but on r²SCAN's bands not in Fe₂VAl.", "Doping only moves the Fermi level in the static crystal's bands, which is crude at 10²¹ per cm³. Phonon drag and polarons are left out, and whether the crystal can be so doped or so heated isn't calculated.", "The remaining notes are on the crystal's structure and ground state.", "r²SCAN puts the magnetic metals Cr, Fe and Co too low in energy beside many of their compounds, so one that has been made can seem unstable, most of all where that element is among its competing phases."], "caution": "Some of these results are doubtful; see the notes after them.", "values": {"net_doping_per_cm3": [1e+18, 1e+19, 1e+20, 1e+21], "seebeck_coefficient_microvolt_per_K": {"300 K": [-4, -3, 6, 54], "600 K": [-11, -10, -5, 38], "900 K": [-8, -7, -5, 24]}, "seebeck_coefficient_with_scattering_by_density_of_states_microvolt_per_K": {"300 K": [-56, -56, -59, -50], "600 K": [-50, -50, -52, -61], "900 K": [-37, -37, -38, -46]}, "seebeck_coefficient_by_axis_microvolt_per_K": {"a": {"300 K": [39, 39, 43, 48], "600 K": [29, 29, 33, 53], "900 K": [17, 17, 20, 43]}, "b": {"300 K": [-2, -1, 10, 63], "600 K": [-13, -12, -7, 42], "900 K": [-9, -9, -6, 22]}, "c": {"300 K": [-40, -39, -32, 47], "600 K": [-33, -33, -29, 20], "900 K": [-20, -20, -17, 13]}}, "conductivity_over_relaxation_time_1e18_per_ohm_m_s": {"300 K": [18, 18, 18, 23], "600 K": [25, 25, 25, 26], "900 K": [32, 32, 32, 32]}, "conductivity_over_relaxation_time_by_axis_1e18_per_ohm_m_s": {"a": {"300 K": [14, 14, 15, 21], "600 K": [16, 16, 16, 19], "900 K": [20, 20, 20, 21]}, "b": {"300 K": [22, 22, 22, 30], "600 K": [33, 33, 33, 35], "900 K": [43, 43, 43, 43]}, "c": {"300 K": [17, 17, 17, 17], "600 K": [26, 26, 25, 24], "900 K": [33, 33, 33, 32]}}, "undoped_seebeck_coefficient_microvolt_per_K": {"300 K": -4, "600 K": -11, "900 K": -8}, "undoped_seebeck_coefficient_with_scattering_by_density_of_states_microvolt_per_K": {"300 K": -56, "600 K": -50, "900 K": -37}, "undoped_seebeck_coefficient_by_axis_microvolt_per_K": {"a": {"300 K": 39, "600 K": 29, "900 K": 17}, "b": {"300 K": -2, "600 K": -13, "900 K": -9}, "c": {"300 K": -40, "600 K": -33, "900 K": -21}}, "undoped_conductivity_over_relaxation_time_1e18_per_ohm_m_s": {"300 K": 18, "600 K": 25, "900 K": 32}, "undoped_conductivity_over_relaxation_time_by_axis_1e18_per_ohm_m_s": {"a": {"300 K": 14, "600 K": 16, "900 K": 20}, "b": {"300 K": 22, "600 K": 33, "900 K": 43}, "c": {"300 K": 17, "600 K": 26, "900 K": 33}}, "undoped_carriers_of_each_sign_per_cm3": {"300 K": 2.6e+20, "600 K": 5.6e+20, "900 K": 1e+21}, "fermi_level_below_the_valence_band_top_eV": {"300 K": [0.07, 0.07, 0.08, 0.13], "600 K": [0.05, 0.05, 0.06, 0.1], "900 K": [0.04, 0.04, 0.04, 0.08]}, "conductivity_mass_in_electron_masses": {"300 K": [1.2, 1.2, 1.3, 1.7], "600 K": [2.0, 2.0, 2.0, 2.3], "900 K": [2.7, 2.7, 2.7, 2.8]}, "seebeck_mass_in_electron_masses": {"300 K": [3.1, 3.1, 3.3, 4.1], "600 K": [3.8, 3.8, 3.8, 4.0], "900 K": [4.0, 4.0, 4.0, 4.0]}, "highest_power_factor_over_relaxation_time_1e10_W_per_m_K2_s": {"300 K": 6.7, "600 K": 3.8, "900 K": 1.8}, "doping_at_that_power_factor_per_cm3": {"300 K": 1e+21, "600 K": 1e+21, "900 K": 1e+21}, "seebeck_coefficient_at_that_power_factor_microvolt_per_K": {"300 K": 54, "600 K": 38, "900 K": 24}, "overlap_of_these_bands_eV": 0.19}, "structure": {"cell": {"a": 6.2, "b": 3.679, "c": 6.989}, "sites": [["Ti", "4c", 0.0242, 0.25, 0.1846], ["Co", "4c", 0.1362, 0.25, 0.5623], ["As", "4c", 0.2614, 0.25, 0.8803]], "relaxed_in": "r²SCAN", "starting_structure": "a calculated one from the Materials Cloud three-dimensional crystals database, as copied in the data set Massive Atomic Diversity"}, "ground_state": {"method": "r²SCAN", "program": "dft", "energy_above_hull_meV_per_atom": 95, "magnetic_order": "none"}, "notes_on_the_results": {"notes": ["The undoped crystal's own electrons and holes change the coefficient by 10 μV/K or more up to 10²¹ per cm³ at 300 K, up to 10²¹ at 600 K and up to 10²¹ at 900 K, and the second set's often at heavier doping and lower temperature too. Those values, of which some even have their sign reversed, hang on the overlap, and on giving electrons and holes the same relaxation time. r²SCAN can close a real gap. HSE06 gives these bands no gap.", "The bands have an overlap of 0.19 eV, against an overlap of 0.21 eV without spin–orbit coupling. A narrow gap or an overlap can change much with the method, and these results with it.", "Within 0.3 eV of their top, the valence bands have maxima at a point near k = (0.28, 0, 0) (2 valleys), at Γ (one valley, 0.04 eV lower) and at a point near k = (0.12, 0, 0) (2 valleys, 0.17 eV lower). Here k is in the reciprocal axes of the conventional cell. Valleys with a barrier of under 15 meV between them count as one.", "If the real crystal has a gap, even HSE06 may leave it too narrow or closed, since the structure was relaxed without one, which can move the bonds that set it.", "The undoped values hang on the overlap, and the coefficient above all on the assumption that electrons and holes have the same relaxation time.", "The highest power factor is sought among the dopings of 10¹⁷ to 10²¹ per cm³ that give the coefficient the carriers' own sign, and leave the Fermi level within 0.5 eV of the overlap. At 300, 600 and 900 K it is still rising at one of those limits. At 300, 600 and 900 K its coefficient is under 100 μV/K in size, so the carriers' own conduction of heat would leave a poor thermoelectric.", "The remaining notes are on the crystal's structure and ground state.", "The crystal lies 95 meV per atom above another structure of this formula, one built by analogy with a form of TiCoSb, in space group F-43m."]}, "run_times": {"this_property": ["r²SCAN+SOC single point with band energies, 5 runs (12 atoms, 320 k-points): from 37 s (bands at 54 k-points) to 57 s (bands at 178 k-points) on 16 vCPUs (AMD EPYC), summing to 4.0 min.", "BoltzTraP2, band interpolation and Boltzmann transport (12 atoms, 17 bands, 548 irreducible k-points): 22 s on 4 vCPUs (Intel Xeon).", "BoltzTraP2, band interpolation and search for valleys (12 atoms, 17 bands, 548 irreducible k-points): 17 s on 4 vCPUs (Intel Xeon).", "Together these used 66 vCPU-minutes."]}}